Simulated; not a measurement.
{"step": "Mo(NH3)Br3* → Mo(NH2)Br3* + H*", "face": "β-Mo₂N(001)", "about": "Part of a network of reactions for the thermal atomic layer deposition of Mo2N on itself. The slab was cut from the crystal at rev-vdW-DF2's lattice (a = 4.244, c = 7.987 Å), and is 10.3 Å thick, with its lowest 67% of atoms held and Mo and N outermost. In rev-vdW-DF2 it had the lowest surface energy of 12 endings with the film's own formula, of 8 low-index faces that aren't polar, each in its smallest cell. In rev-vdW-DF2's tests of this slab with Cl, CO and an adatom, a finer k-mesh than the energies' moved an energy of adsorption by up to 0.03 eV (1.3%), a wider cell (where the site was the same) by 0.01 eV (0.4%), and more held layers by 0.01 eV (0.6%), where the percentages are of those energies' mean size. In rev-vdW-DF2 3.5% of the bulk crystal's phonon modes are imaginary, down to 125i cm⁻¹, so it may distort, though this slab didn't. By that functional's static energies this ending would take up more N wherever the film is stable, so a lone fragment here binds to a face that would probably be partly covered. Vibrations are taken on a rigid slab, so by the reduced mass the stretch of a bond to one of its N, other than H's, can be a quarter or more too low. The film is taken to be this form of the crystal, though it may grow in another, or be amorphous.", "method": "Plane-wave PAW DFT in our DFT code. rev-vdW-DF2 made the structures and vibrations, from starts that learned potentials proposed, and r²SCAN+rVV10, optB88-vdW and RPBE are single points on those structures. optB88-vdW is close kin to rev-vdW-DF2, so their agreement shows little, and RPBE has no dispersion, so it binds large fragments too weakly. A star marks what is adsorbed. Each fragment is alone in its cell on a clean face, where a film that grows is crowded and rough. Energies are electronic, with no zero-point energy unless they say so. The slab is Mo72N36, with its lowest 72 atoms held, in a cell of 1.08 nm² by 27.5 Å, with a dipole correction. Its k-mesh is 2×2 shifted for structures and 3×3 shifted for energies, which are extrapolated from a Gaussian smearing of 0.2 eV. Each energy had a search for lower electronic states. rev-vdW-DF2's also tested for a magnet, and the other methods have spin only where it found one. Wavenumbers are with the slab held still, so by the reduced mass the stretch of a bond to one of its atoms is too low, by up to about half where that atom is much the lighter. Reactants and products are each at their lowest found, and apart, from runs that aren't among those timed here. Atoms count as bonded within 1.22 times the sum of their covalent radii plus 0.1 Å, and hollows of different stacking aren't told apart.", "search": "The learned potential PET-MAD began 18 scans and 40 guesses with the bonds half made, and refined the lowest, which it also tried at 24 other places. Another learned potential climbed from 32 copies of the lowest tops. A second search began from a low pose of Mo(NH3)Br3* that DFT had relaxed, and DFT also tried pulling that apart. DFT tried 1 of the lowest paths, and a lower one may exist. Moves between sites and conformers are taken to be faster than the step. One calculator jumped between all these structures, which is the likely cause of any warning on its trajectory's energy.", "known_errors": ["Against 15 barriers of small molecules on Ru, Rh, Ir and NiAl, derived from measurements (three are those of functionals that match molecular beams, one of them RPBE), the mean absolute error was 0.41 eV (46% of the mean size) in rev-vdW-DF2, 0.50 (55%) in r²SCAN+rVV10, 0.35 (39%) in optB88-vdW and 0.16 (18%) in RPBE. On average rev-vdW-DF2 put the 7 from the gas 0.56 eV (77%) too low, the 5 splittings on the surface 0.29 eV (31%) too low and the 3 recombinations 0.28 eV (22%) too high. In rev-vdW-DF2, 29 differences between them of over 0.2 eV (0.87 on average) were 58% off, and 86% had the right sign. So rev-vdW-DF2 missed our pass mark (0.2 eV and 25%, with differences under 50% off and 85% right in sign). RPBE met it. Trends between faces are barely tested. No measured case had a halogen, a precursor or a large ligand, or was on Mo or a silicide.", "In all 26 whole reactions that were checked against tabulated enthalpies (of metal halides, carbonyls and RuO₄), all four methods put the way from the gaseous precursor to the film too far uphill, by a mean 1.6 to 1.9 eV a molecule (47% to 57% of the mean size). Their spread doesn't show this error, and how it's shared among the steps is unknown.", "A random 162 steps were searched again on PET-MAD alone, about three times as hard and from another seed. In rev-vdW-DF2 its top was over 0.1 eV lower (about 14% of a typical barrier) in 24, and that much higher in 11. Only 10 of the lower ones were converged saddles that lead to the products, and those were at most 0.5 eV lower.", "As a test of the program alone, VASP made r²SCAN+rVV10 single points on the same structures for 1099 steps of smaller fragments without spin. Its barriers differed from our DFT code's by a mean 0.004 eV (0.6% of their mean size), and by at most 0.03."], "outcome": "The top is a saddle that was converged on DFT's forces, with a negative curvature along its mode. DFT relaxations from its two sides gave the structures before and after it. Those could stop at 0.05 eV/Å, so either may be a shelf and no true minimum.", "top_above_the_reactants_eV": {"rev-vdW-DF2": 0.58, "r²SCAN+rVV10": 0.63, "optB88-vdW": 0.78, "RPBE": 0.86, "range": "0.28 eV, 39% of their mean size (0.20 eV without RPBE)"}, "reaction_energy_eV": {"rev-vdW-DF2": -1.16, "r²SCAN+rVV10": -1.13, "optB88-vdW": -0.95, "RPBE": -0.8, "range": "0.36 eV, 36% of their mean size (0.21 eV without RPBE)", "signs": "agree"}, "rates": {"about": "By transition-state theory, at kT/h over the highest in free energy of the top and the two sides, with no tunnelling, diffusion or count of equivalent paths. Where two fragments meet, a constant is per site, and is to be multiplied by both coverages. The adsorbate's atoms vibrate harmonically on a rigid slab, with imaginary modes and those under 50 cm⁻¹ raised to that, which understates the entropy of what is loosely bound.", "°C": [200, 300, 400], "forward": {"rev-vdW-DF2_zero_point_change_to_the_top_eV": -0.17, "rev-vdW-DF2_prefactor_over_the_top_at_300_°C_per_s": "2.1e+12", "log10_rate_constant_per_s": {"rev-vdW-DF2": [7.9, 8.7, 9.3], "r²SCAN+rVV10": [7.4, 8.2, 8.9], "optB88-vdW": [5.8, 6.9, 7.8], "RPBE": [4.9, 6.2, 7.2], "range": [3.0, 2.5, 2.1], "range_without_RPBE": [2.1, 1.8, 1.5]}}, "backward": {"rev-vdW-DF2_zero_point_change_to_the_top_eV": 0.01, "rev-vdW-DF2_prefactor_over_the_top_at_300_°C_per_s": "1.6e+13", "log10_rate_constant_per_s": {"rev-vdW-DF2": [-5.5, -2.2, 0.1], "r²SCAN+rVV10": [-5.7, -2.4, 0.0], "optB88-vdW": [-5.4, -2.1, 0.2], "RPBE": [-4.7, -1.5, 0.7], "range": [1.0, 0.9, 0.7], "range_without_RPBE": [0.3, 0.3, 0.2]}}}, "in_rev-vdW-DF2": {"apart": {"Mo(NH3)Br3*": "Mo to 1 Mo; Br to 1 Mo (×3)", "Mo(NH2)Br3*": "Mo to 4 Mo; Br to 1 Mo (×3); N to 1 Mo", "H*": "H to 4 Mo"}, "along_the_path": {"before": {"eV_against_the_top_on_the_structures_mesh": -0.26, "parting_N5–H7_Å": 1.06, "bonded": "Mo to 4 Mo; Br to 1 Mo (×3); N to 1 Mo"}, "top": {"eV_against_the_top_on_the_structures_mesh": 0.0, "parting_N5–H7_Å": 1.35, "bonded": "Mo to 4 Mo; Br to 1 Mo (×3); N to 1 Mo; H to 1 Mo"}, "after": {"eV_against_the_top_on_the_structures_mesh": -1.61, "parting_N5–H7_Å": 2.99, "bonded": "Mo to 4 Mo; Br to 1 Mo (×3); N to 1 Mo; H to 4 Mo"}}, "at_the_top": {"bonds_to_the_slab_Å": {"Mo1–Mo(s)": [2.84, 2.89, 2.92, 2.95], "Br2–Mo(s)": [2.66], "Br3–Mo(s)": [2.66], "Br4–Mo(s)": [2.63], "N5–Mo(s)": [2.29], "H7–Mo(s)": [1.88]}, "own_bonds_Å": {"Mo1–Br2": 2.57, "Mo1–Br3": 2.57, "Mo1–Br4": 2.59, "Mo1–N5": 2.18, "N5–H6": 1.03, "N5–H7": 1.35, "N5–H8": 1.03}, "bader_charge_e": -0.93, "bader_charges_e": {"Mo1": 0.85, "Br2": -0.51, "Br3": -0.51, "Br4": -0.51, "N5": -1.08, "H6": 0.39, "H7": 0.06, "H8": 0.39}, "work_function_eV": {"clean": 4.15, "with_it": 4.03}, "d_band_centre_of_the_bonded_atoms_when_clean_eV": -0.3, "moment_of_the_cell_μB": 1.27, "largest_move_of_a_slab_atom_Å": 0.12, "wavenumbers_cm-1": "1163i 43 53 54 96 98 114 119 131 144 166 172 201 227 315 371 470 657 921 1111 1446 1512 3294 3379", "structure_Å": "Mo1 0.00 0.00 1.78; Br2 -1.81 -1.72 2.35; Br3 1.74 1.79 2.36; Br4 1.78 -1.79 2.38; N5 -1.52 1.53 2.09; H6 -2.30 1.12 2.64; H7 -2.32 2.24 1.26; H8 -1.13 2.32 2.61; Mo(s) 1.53 1.47 -0.27; Mo(s) -1.45 -1.49 -0.28; Mo(s) -1.43 1.47 -0.20; Mo(s) 1.49 -1.47 -0.22"}}, "doubts": ["Some of these results are doubtful; see the notes after them."], "notes_on_the_results": {"doubts": ["Mo(NH3)Br3* has a moment in r²SCAN+rVV10 that differs from rev-vdW-DF2's by over 2 μB, so that energy may include the slab's own magnetism.", "Mo(NH2)Br3* has a moment in r²SCAN+rVV10 that differs from rev-vdW-DF2's by over 2 μB, so that energy may include the slab's own magnetism.", "The top has a moment in r²SCAN+rVV10 that differs from rev-vdW-DF2's by over 2 μB, so that energy may include the slab's own magnetism."]}, "run_times": ["a search for a fragment's poses with the learned potential PET-MAD (116 atoms): 1,261 s on 16 vCPUs (Intel Xeon).", "a search for a step's saddles with the learned potential PET-MAD, 2 runs (116 atoms): 1,295 to 2,458 s each on 16 vCPUs (AMD EPYC, Intel Xeon).", "rev-vdW-DF2 search for a saddle and its ends in our DFT code, with the learned potential PET-MAD choosing the steps, 4 runs (116 atoms): 1,446 to 4,185 s each on 16 vCPUs (AMD EPYC, Intel Xeon).", "rev-vdW-DF2 relaxation of a slab in our DFT code (108 atoms): 56 s on 16 vCPUs (AMD EPYC).", "rev-vdW-DF2 single point on a slab in our DFT code, with a search for lower electronic states, 2 runs (108 atoms): 31 to 1,487 s each on 16 vCPUs (AMD EPYC, Intel Xeon).", "r²SCAN+rVV10 single point on a slab in our DFT code, with a search for lower electronic states (108 atoms): 227 s on 16 vCPUs (AMD EPYC).", "optB88-vdW single point on a slab in our DFT code, with a search for lower electronic states (108 atoms): 95 s on 16 vCPUs (Intel Xeon).", "RPBE single point on a slab in our DFT code, with a search for lower electronic states (108 atoms): 122 s on 16 vCPUs (Intel Xeon).", "searches for saddles and their ends with a learned potential, and not DFT (116 atoms): 15 s on one shared H100.", "rev-vdW-DF2 single point on a slab in our DFT code, with a search for lower electronic states (116 atoms): 559 s on 32 vCPUs (Intel Xeon).", "r²SCAN+rVV10 single point on a slab in our DFT code, with a search for lower electronic states (116 atoms): 1,137 s on 32 vCPUs (Intel Xeon).", "optB88-vdW single point on a slab in our DFT code, with a search for lower electronic states (116 atoms): 303 s on 32 vCPUs (Intel Xeon).", "RPBE single point on a slab in our DFT code, with a search for lower electronic states (116 atoms): 312 s on 32 vCPUs (Intel Xeon).", "rev-vdW-DF2 force constants of an adsorbate by finite differences in our DFT code, 2 runs (116 atoms): 2,848 to 3,266 s each on 16 vCPUs (Intel Xeon)."]}